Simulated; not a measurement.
{"formula": "Fr2Rb2CuO2", "space_group": "C2/m", "property": "plasma frequency and Fermi velocity", "method": {"name": "r²SCAN+rVV10", "program": "The DFT code and BoltzTraP2 26.3.1", "known_error": "In our tests on 28 metals, its plasma frequencies missed the measured ones by 13% in the median and were mostly too high, most of all in the magnets Fe and FeSn, at 1.7 and 2.6 times the measured."}, "notes": ["BoltzTraP2 interpolated the bands from 557 irreducible k-points. The sums over the Fermi surface are at 300 K, without spin–orbit coupling. The plasma frequency is Drude's, unscreened. All electrons are taken to have one mean free path λ, which isn't calculated. Correlations that make electrons heavier are left out.", "The remaining notes are on the crystal's structure and ground state.", "Nearly all the compounds of Fr from which the hull is built are copies of like elements' compounds, so a missing competing phase is likelier than usual.", "r²SCAN binds monovalent Cu in oxides too weakly against divalent Cu and the metal, by about 0.1 eV for each Cu atom in our test against measurement. So it makes Cu₂O unstable against CuO and Cu, though the real one is stable."], "values": {"plasma_frequency_eV": 1.49, "rms_fermi_velocity_1e5_m_per_s": 4.05, "resistivity_times_mean_free_path_1e-16_ohm_m2": 92.6, "lowest_plasma_frequency_eV": 0.26, "highest_plasma_frequency_eV": 2.07, "resistivity_times_mean_free_path_along_best_axis_1e-16_ohm_m2": 50.9, "resistivity_times_mean_free_path_along_worst_axis_1e-16_ohm_m2": null}, "structure": {"cell": {"a": 13.704, "b": 4.286, "c": 11.77, "beta": 128.37}, "sites": [["Fr", "4i", 0.4434, 0, 0.7179], ["Rb", "4i", 0.2582, 0, 0.88], ["Cu", "2a", 0, 0, 0], ["O", "4i", 0.09, 0, 0.9363]], "relaxed_in": "r²SCAN+rVV10", "starting_structure": "a guess, made by putting other elements into another crystal's structure, with its cell estimated from like compounds, by learned potentials and a fit to DFT's volumes"}, "ground_state": {"method": "r²SCAN+rVV10", "program": "dft", "energy_above_hull_meV_per_atom": 5, "magnetic_order": "none"}, "notes_on_the_results": {"notes": ["The plasma frequency is 2.07 eV along b, 1.52 along a and 0.26 normal to the ab plane, with a root mean square of 1.49. On their own k-mesh, these sums have 0.20 states per eV and atom at the Fermi level.", "The resistivity times λ is 50.9 × 10⁻¹⁶ Ω m² along b, 81.8 at 2° from a and 1900 at 2° from the normal to the ab plane, with a harmonic mean of 92.6. A product of over 999 isn't given as a value, since it is only rough, and the k-mesh's noise can make it far too low."]}, "run_times": {"this_property": ["r²SCAN+rVV10 single point with band energies, 5 runs (7 atoms, 180 k-points): from 25 s (bands at 86 k-points) to 61 s (bands at 557 k-points) on 16 vCPUs (Intel Xeon), summing to 3.5 min.", "BoltzTraP2, band interpolation and Boltzmann transport, 3 runs (7 atoms, 2 bands): from 2 s (86 irreducible k-points) to 4 s (557 irreducible k-points) on 4 vCPUs (AMD EPYC), summing to 9 s.", "Together these used 56 vCPU-minutes."]}}